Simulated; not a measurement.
{"formula": "TaVB4", "space_group": "Immm", "property": "Bader charges", "method": {"name": "r²SCAN, with Bader's analysis of the density", "program": "our DFT code", "known_error": "In our tests on over 100 crystals, our DFT code's and VASP's mean charges of an element differed by 0.01 e in the median, and by about 0.3 e at most, in perchlorates, where our DFT code's match a calculation with all the electrons."}, "notes": ["A Bader charge is not an oxidation state: in a salt it's usually smaller, and in an alloy it also counts how the atoms share the space.", "Our own script averages the atoms' charges, and gives any maximum of the density on a bond between two like atoms of a non-metal or metalloid to those atoms.", "Electrons between the atoms, as in an electride, count as an atom's unless the density has a maximum there.", "The values leave out spin–orbit coupling.", "The remaining notes are on the crystal's structure and ground state.", "r²SCAN can give a metal moments that are too large, or that the real one lacks, and can choose the wrong order."], "caution": "The crystal's structure or ground state is in some doubt; see the notes after the results.", "values": {"mean_charges_e": {"Ta": 1.6, "V": 1.27, "B": -0.72}, "mean_basin_volumes_Å3": {"Ta": 10.9, "V": 8.5, "B": 8.0}}, "structure": {"cell": {"a": 3.041, "b": 5.266, "c": 6.42}, "sites": [["Ta", "2a", 0, 0, 0], ["V", "2c", 0.5, 0.5, 0], ["B", "8l", 0, 0.3333, 0.2473]], "relaxed_in": "r²SCAN", "starting_structure": "a calculated one from the Open Quantum Materials Database"}, "ground_state": {"method": "r²SCAN", "program": "our DFT code", "energy_above_hull_meV_per_atom": 42, "magnetic_order": "antiferromagnetic"}, "notes_on_the_results": {"notes": ["The remaining notes are on the crystal's structure and ground state.", "Another structure of this formula, one from the Materials Project in space group P6/mmm, lies 6 meV per atom below the crystal."]}, "run_times": {"this_property": ["Our DFT code, r²SCAN single point with Bader charges (12 atoms, 1,024 k-points, spin-polarised): 52 s on 16 vCPUs (AMD EPYC)."]}}